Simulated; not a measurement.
{"formula": "NH4Y(C2O4)(SO4)·H2O", "space_group": "P2_1/c", "property": "Bader charges", "method": {"name": "r²SCAN+rVV10, with Bader's analysis of the density", "program": "our DFT code", "known_error": "In our tests on over 100 crystals, our DFT code's and VASP's mean charges of an element differed by 0.01 e in the median, and by about 0.3 e at most, in perchlorates, where our DFT code's match a calculation with all the electrons."}, "notes": ["Sites are numbered by element in the order of the structure's list, and are given only where an element's atoms differ by 0.05 e or more.", "A Bader charge is not an oxidation state: in a salt it's usually smaller, and in an alloy it also counts how the atoms share the space.", "Our own script averages the atoms' charges, and gives any maximum of the density on a bond between two like atoms of a non-metal or metalloid to those atoms.", "The remaining notes are on the crystal's structure and ground state.", "The gap in r²SCAN+rVV10 is typically 20 to 30% too narrow, by our tests."], "values": {"mean_charges_e": {"N": -1.15, "H": 0.55, "Y": 2.37, "C": 1.76, "S": 4.11, "O": -1.35}, "charges_of_unlike_sites_e": {"H1": 0.64, "H2": 0.48, "H3": 0.52, "H4": 0.5, "H5": 0.5, "H6": 0.65, "O1": -1.44, "O2": -1.27, "O3": -1.29, "O4": -1.44, "O5": -1.28, "O6": -1.42, "O7": -1.28, "O8": -1.29, "O9": -1.44}, "mean_basin_volumes_Å3": {"N": 14.0, "H": 2.3, "Y": 12.0, "C": 4.2, "S": 3.4, "O": 15.0}}, "structure": {"cell": {"a": 6.527, "b": 8.508, "c": 14.567, "beta": 113.03}, "sites": [["N", "4e", 0.0379, 0.156, 0.3061], ["H", "4e", 0.0403, 0.0309, 0.9253], ["H", "4e", 0.0349, 0.5932, 0.258], ["H", "4e", 0.0838, 0.6884, 0.1685], ["H", "4e", 0.1139, 0.2489, 0.7896], ["H", "4e", 0.1524, 0.086, 0.3586], ["H", "4e", 0.2771, 0.0277, 0.9242], ["Y", "4e", 0.3309, 0.244, 0.5875], ["C", "4e", 0.365, 0.531, 0.7334], ["C", "4e", 0.4138, 0.036, 0.7793], ["S", "4e", 0.2671, 0.6669, 0.0268], ["O", "4e", 0.0522, 0.7384, 0.963], ["O", "4e", 0.1844, 0.0832, 0.9528], ["O", "4e", 0.2155, 0.0523, 0.1711], ["O", "4e", 0.2558, 0.0051, 0.5062], ["O", "4e", 0.266, 0.1262, 0.7236], ["O", "4e", 0.3134, 0.6939, 0.1329], ["O", "4e", 0.3499, 0.6076, 0.8038], ["O", "4e", 0.3968, 0.5528, 0.3452], ["O", "4e", 0.4461, 0.7392, 1.0032]], "relaxed_in": "r²SCAN+rVV10", "starting_structure": "a calculated one from the Materials Project"}, "ground_state": {"method": "r²SCAN+rVV10", "program": "our DFT code", "energy_above_hull_meV_per_atom": 12, "magnetic_order": "none"}, "run_times": {"this_property": ["Our DFT code, r²SCAN+rVV10 single point with Bader charges (80 atoms, 48 k-points): 51 s on 16 vCPUs (AMD EPYC)."]}}